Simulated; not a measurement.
{"formula": "SrCaCoF6", "space_group": "P-31c", "property": "electric field gradients and quadrupole couplings", "method": {"name": "r²SCAN+U (U = 2.3 eV on Co)", "program": "dft", "known_error": "In our tests on 74 crystals, none a known magnet or with a U, 83 quadrupole couplings lay typically 10% from the measured ones, but small ones can be far off, and in four salts with nearly degenerate d orbitals Fe's Mössbauer splittings were mostly 1.6 to 3 times too large."}, "notes": ["The gradients are for atoms at rest. Vzz is the tensor's principal value of largest size. A coupling is the size of eQVzz/h, for the isotope's tabulated quadrupole moment Q (Stone, IAEA, INDC(NDS)-0833, 2021).", "The gradients are those of the magnetic state, whose order, uneven filling of the orbitals or slight distortion can give a site a gradient or an asymmetry that the structure's symmetry forbids. Where it makes a site's atoms differ, the largest is given. An NQR line leaves out the hyperfine field of that order, which would split it.", "The remaining notes are on the crystal's structure and ground state.", "In our tests on five chlorides and bromides, the gap in r²SCAN with a U was up to 1.5 eV too narrow. We have tested no fluoride, whose gap may be several eV too narrow.", "r²SCAN+U can choose the wrong magnetic order, or give one to a crystal that really has none."], "caution": "The crystal's structure or ground state is in some doubt; see the notes after the results.", "values": {"sites": {"Sr": {"Vzz_1e21_V_per_m2": -0.41, "asymmetry": 0.0, "isotope": "87Sr", "quadrupole_coupling_size_MHz": 3.01, "highest_NQR_line_MHz": 0.502}, "Ca": {"Vzz_1e21_V_per_m2": 2.58, "asymmetry": 0.0, "isotope": "43Ca", "quadrupole_coupling_size_MHz": 2.54, "highest_NQR_line_MHz": 0.545}, "Co": {"Vzz_1e21_V_per_m2": 9.65, "asymmetry": 0.0, "Vzz_axis": "along c", "isotope": "59Co", "quadrupole_coupling_size_MHz": 98.0, "highest_NQR_line_MHz": 21.0}, "F": {"Vzz_1e21_V_per_m2": 4.63, "asymmetry": 0.47}}}, "structure": {"cell": {"a": 5.64, "c": 10.157}, "sites": [["Sr", "2b", 0, 0, 0], ["Ca", "2c", "1/3", "2/3", 0.25], ["Co", "2d", "2/3", "1/3", 0.25], ["F", "12i", 0.0261, 0.3641, 0.6397]], "relaxed_in": "r²SCAN+U (U = 2.3 eV on Co)", "starting_structure": "a calculated one from the Alexandria database"}, "ground_state": {"method": "r²SCAN+U", "program": "dft", "energy_above_hull_meV_per_atom": 75, "magnetic_order": "ferromagnetic", "kind_of_order_is_decided_in_this_method": false}, "notes_on_the_results": {"notes": ["By Löwdin's projections, Co's d orbitals hold 7.18 electrons, and dxy + dx²−y² − (dxz + dyz)/2 − dz² is +0.33, with z along the axis of Vzz. These counts move charge from anions to cations, so they compare only between sites with like neighbours, and to about 0.03 electron. A positive imbalance makes Vzz more positive, but uneven p orbitals, which aren't counted, often outweigh it.", "The remaining notes are on the crystal's structure and ground state.", "The magnetic order is undecided, since the lowest states are too close to rank with confidence.", "The electrons with a U may settle in several states, and this is the lowest that a search found in this cell."]}, "run_times": {"this_property": ["r²SCAN+U single point with electric field gradients (18 atoms, 196 k-points, spin-polarised): 17 s on 16 vCPUs (AMD EPYC).", "r²SCAN+U single point (18 atoms, 196 k-points, spin-polarised): 20 s on 16 vCPUs (AMD EPYC).", "Together these used 9.9 vCPU-minutes."]}}